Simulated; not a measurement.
{"material": "amorphous SiO₂/largely crystalline HfO₂ with an oxide layer of 50% Be and 50% V", "family": "dipole layers between amorphous silica and largely crystalline hafnia", "design": {"dopant": "V", "codopant": "Be", "share": 50}, "added_cations_1e14_per_cm2": {"Be": 3.63, "V": 3.63}, "method": "Learned potentials made this structure. NEP89 quenched the two films, and PET-MAD relaxed them, and then, with every mass set to 25 u, melted the middle of the stack at 5000 K, held it at 3200 K for 4.5 ps, cooled it to 1400 K in 9 ps and then to 100 K, and relaxed it. r²SCAN at 500 eV (PAW, Γ point, dipole correction) then relaxed it for up to 12 steps, towards 0.12 eV/Å. Atoms tagged 0 stayed where the potentials put them, and those tagged 2 moved as one body. The undoped stacks' and crystalline oxides' values were calculated beforehand in the DFT code, with the same PAW files. A threshold shift is the vacuum step of a blank, which is the same stack with a layer of HfO₂, less this stack's.", "check_against_measurements": "This method missed its check: for six elements, differences between mean shifts were 0.32 V off, where 0.25 was allowed and predicting no change gives 0.44. That supports a large change's direction, and not its size. The other quantities are unchecked. No measured shift was compared for Be. No measured shift was compared for V.", "limits": "There is no silicon channel, gate metal or fixed charge, and the layer was put at the interface by hand. The potentials have no explicit long-range electrostatics. PET-MAD's energies favour large dipoles more than r²SCAN's do, so it probably exaggerates differences between layers. The slab's free faces can set its gap. The melt's height is fixed by an assumed volume for each oxide, which the added thickness mostly repeats.", "note": "This is one small glass. Its step scatters from glass to glass by 0.6 to 1.2 V, depending on the layer, so only the mean of many is a prediction. A state's shares are as the DFT code divides it among the atoms, and another division would give other shares.", "zero_of_the_shifts": "The blank only adds HfO₂ to HfO₂, which should shift nothing, yet its vacuum step lies 0.26 ± 0.05 V from that of the stack with no layer, for an unknown cause. So the zero of these shifts is unsure by about that much, and those from the blank were mostly more negative than the measured ones.", "threshold_shift_of_all_cells_V": {"mean": 0.004, "standard_error": 0.084, "cells": 123, "mean_from_the_stack_with_no_layer": 0.261}, "r2SCAN": {"vacuum_step_hafnia_less_silica_eV": -3.157, "slab_gap_eV": 0.577, "highest_filled_state_shares": {"O": 0.94, "Si": 0.04, "Hf": 0.0, "V": 0.0, "Be": 0.02}, "lowest_empty_state_shares": {"O": 0.22, "Si": 0.0, "Hf": 0.03, "V": 0.74, "Be": 0.01}, "threshold_shift_V": 2.066, "largest_force_left_eV_per_angstrom": 0.086, "dopants": {"Be": {"effective_coordination_number": 3.21, "oxygen_bond_angstrom": 1.572, "share_of_its_oxygens_on_Si": 0.33, "share_of_its_oxygens_on_Hf": 0.58}, "V": {"effective_coordination_number": 3.85, "oxygen_bond_angstrom": 1.716, "share_of_its_oxygens_on_Si": 0.12, "share_of_its_oxygens_on_Hf": 0.75}}, "Si_O_Si_bridges": 44, "oxygens_on_one_Si": 8, "O_O_bonds": 0}, "structure_from_the_learned_potentials": {"cell_angstrom": [10.5, 10.5, 29.0], "elements": "O O O Si O O Si Si O O O O O O Si O O Si Si O O O Si O O Si Si Si Si O O O Si Si O O O O O O O O O Si O Si O O O O O O Si Si Si O Si O Si O Si O O Si O Si Si O O O O O O O Hf Hf O O O Hf O O O Hf O Hf Hf O O O O Hf O Hf O O Hf O Hf O Hf O O Hf O Hf O O O O O O Hf O O O O Hf Hf Hf O O O O O Hf O Hf O O O Hf Hf Hf O O Hf O Hf O O O O O V O O O O V Be O O O O O V O Be O O O Be O Be V", "tags": "0101010001001100011110011111000000101000011100110011001110000000111100112121111221111222211111112111122221221222211122112221111212112112212211211111111111111111111111", "positions_angstrom": [[1.491, 1.993, 8.84], [2.294, 4.09, 10.428], [9.067, 2.102, 5.334], [6.182, 9.501, 10.796], [9.126, 8.83, 7.492], [2.63, 3.745, 13.14], [10.117, 4.784, 8.216], [3.852, 3.66, 6.503], [1.049, 8.034, 7.558], [5.13, 8.445, 10.227], [8.272, 7.332, 5.491], [5.706, 0.946, 8.061], [7.27, 2.044, 9.89], [0.476, 10.14, 8.875], [5.2, 6.271, 7.117], [8.322, 10.027, 5.296], [3.523, 3.583, 8.063], [0.66, 0.921, 9.784], [1.94, 4.642, 11.916], [8.528, 3.489, 11.648], [9.878, 9.348, 12.193], [2.605, 4.09, 5.59], [10.39, 8.672, 8.494], [1.264, 0.492, 11.263], [7.447, 8.217, 16.139], [8.479, 2.047, 10.974], [8.4, 9.871, 12.576], [9.527, 4.768, 11.345], [1.323, 4.971, 5.965], [8.034, 4.657, 5.688], [4.728, 7.453, 6.112], [4.507, 6.543, 8.565], [7.152, 0.854, 8.812], [3.943, 8.838, 6.407], [2.647, 7.668, 10.084], [4.949, 4.838, 6.413], [10.036, 4.635, 9.786], [9.481, 3.463, 7.512], [6.614, 1.457, 5.615], [8.233, 0.871, 7.593], [0.058, 4.29, 5.226], [7.195, 9.964, 9.619], [3.69, 1.352, 13.048], [3.962, 7.911, 9.225], [1.112, 4.947, 7.593], [1.286, 8.006, 5.946], [9.777, 1.658, 10.134], [3.812, 2.086, 10.342], [4.82, 10.1, 5.981], [6.773, 6.34, 7.378], [8.714, 6.11, 11.536], [9.769, 7.945, 9.72], [9.26, 3.594, 5.894], [5.319, 1.043, 6.47], [2.774, 2.945, 9.373], [2.777, 6.028, 12.16], [4.629, 1.657, 11.674], [9.29, 6.03, 7.576], [9.034, 8.709, 5.867], [0.013, 8.662, 5.218], [8.076, 6.075, 6.495], [2.578, 8.879, 5.557], [1.52, 6.485, 5.468], [8.101, 0.973, 5.97], [7.193, 8.975, 11.97], [2.025, 7.352, 11.54], [0.939, 9.886, 12.438], [2.089, 8.746, 12.378], [3.565, 8.89, 7.986], [4.25, 2.17, 6.074], [5.369, 0.268, 11.39], [4.645, 3.366, 15.143], [6.926, 5.374, 23.076], [5.566, 9.254, 17.534], [4.214, 5.612, 23.176], [4.778, 9.233, 19.476], [2.514, 6.31, 17.894], [5.112, 2.388, 17.681], [2.363, 4.08, 19.738], [4.331, 1.709, 23.215], [8.238, 0.26, 23.218], [8.181, 9.905, 14.208], [7.149, 1.795, 14.785], [9.136, 7.912, 17.209], [4.854, 3.455, 19.897], [6.996, 7.302, 22.39], [1.432, 3.568, 21.607], [5.292, 7.324, 23.609], [0.012, 3.492, 23.195], [5.004, 5.15, 17.607], [6.577, 5.732, 15.522], [1.274, 4.732, 17.858], [4.376, 7.59, 15.982], [6.439, 3.321, 14.009], [8.354, 1.28, 20.756], [2.108, 2.006, 15.215], [9.588, 9.082, 23.011], [7.43, 3.891, 19.883], [8.923, 5.394, 19.407], [9.394, 6.401, 15.753], [1.04, 0.169, 15.883], [8.055, 8.06, 23.782], [8.341, 6.184, 21.245], [9.204, 5.111, 22.77], [5.721, 1.958, 21.782], [9.729, 0.42, 19.263], [2.745, 2.118, 22.134], [4.924, 5.399, 21.361], [0.872, 9.828, 19.754], [2.36, 5.024, 22.613], [3.009, 0.001, 23.375], [8.513, 9.015, 21.301], [6.416, 3.88, 21.628], [3.017, 10.155, 15.924], [3.463, 9.611, 21.048], [10.116, 3.9, 18.74], [10.287, 6.771, 23.256], [4.204, 8.938, 22.845], [6.658, 2.131, 18.967], [9.671, 2.665, 16.883], [4.661, 3.659, 23.69], [5.522, 0.019, 23.336], [8.049, 3.299, 22.674], [0.535, 8.865, 16.876], [2.444, 7.003, 20.216], [1.567, 8.17, 18.625], [5.183, 7.244, 19.148], [9.416, 1.803, 22.552], [7.802, 6.574, 18.19], [0.236, 0.354, 23.163], [8.29, 1.626, 18.083], [5.974, 6.97, 17.152], [6.858, 0.119, 21.71], [3.941, 5.671, 19.326], [10.41, 6.627, 18.527], [2.907, 7.352, 23.071], [1.718, 0.222, 21.642], [8.257, 0.943, 12.159], [1.324, 6.829, 21.864], [5.829, 8.773, 21.442], [0.391, 1.798, 20.999], [0.062, 5.143, 21.128], [0.866, 8.798, 21.978], [6.03, 0.368, 19.721], [8.205, 5.212, 15.564], [3.185, 9.12, 18.322], [0.386, 1.204, 17.72], [8.148, 4.068, 16.868], [9.686, 1.245, 15.454], [4.475, 9.274, 16.122], [4.53, 3.759, 16.809], [2.975, 3.549, 17.41], [3.035, 1.324, 19.456], [5.576, 9.708, 14.91], [0.376, 4.387, 12.215], [8.238, 4.288, 14.146], [3.246, 2.581, 14.2], [8.856, 9.413, 18.455], [7.034, 9.194, 15.036], [0.915, 10.387, 13.96], [0.481, 4.019, 16.256], [0.554, 6.852, 11.538], [9.692, 7.191, 10.995], [5.613, 2.808, 12.299], [8.373, 0.9, 14.761], [3.642, 2.694, 18.88]]}, "structure_after_r2SCAN": {"cell_angstrom": [10.5, 10.5, 29.0], "elements": "O O O Si O O Si Si O O O O O O Si O O Si Si O O O Si O O Si Si Si Si O O O Si Si O O O O O O O O O Si O Si O O O O O O Si Si Si O Si O Si O Si O O Si O Si Si O O O O O O O Hf Hf O O O Hf O O O Hf O Hf Hf O O O O Hf O Hf O O Hf O Hf O Hf O O Hf O Hf O O O O O O Hf O O O O Hf Hf Hf O O O O O Hf O Hf O O O Hf Hf Hf O O Hf O Hf O O O O O V O O O O V Be O O O O O V O Be O O O Be O Be V", "tags": "0101010001001100011110011111000000101000011100110011001110000000111100112121111221111222211111112111122221221222211122112221111212112112212211211111111111111111111111", "positions_angstrom": [[1.491, 1.993, 8.84], [2.27, 4.128, 10.377], [9.067, 2.102, 5.334], [6.198, 9.511, 10.796], [9.126, 8.83, 7.492], [2.677, 3.78, 13.032], [10.117, 4.784, 8.216], [3.852, 3.66, 6.503], [1.049, 8.034, 7.558], [5.154, 8.448, 10.228], [8.272, 7.332, 5.491], [5.706, 0.946, 8.061], [7.268, 2.067, 9.866], [0.445, 10.155, 8.855], [5.2, 6.271, 7.117], [8.322, 10.027, 5.296], [3.523, 3.583, 8.063], [0.652, 0.932, 9.753], [1.921, 4.698, 11.853], [8.489, 3.515, 11.649], [9.9, 9.356, 12.168], [2.605, 4.09, 5.59], [10.39, 8.672, 8.494], [1.294, 0.49, 11.205], [7.432, 8.408, 15.993], [8.483, 2.086, 10.93], [8.434, 9.915, 12.532], [9.523, 4.777, 11.347], [1.323, 4.971, 5.965], [8.034, 4.657, 5.688], [4.728, 7.453, 6.112], [4.507, 6.543, 8.565], [7.152, 0.854, 8.812], [3.943, 8.838, 6.407], [2.671, 7.715, 10.089], [4.949, 4.838, 6.413], [10.015, 4.64, 9.79], [9.481, 3.463, 7.512], [6.614, 1.457, 5.615], [8.233, 0.871, 7.593], [0.058, 4.29, 5.226], [7.223, 9.978, 9.637], [3.71, 1.38, 13.009], [3.983, 7.92, 9.216], [1.112, 4.947, 7.593], [1.286, 8.006, 5.946], [9.798, 1.711, 10.129], [3.784, 2.092, 10.324], [4.82, 10.1, 5.981], [6.773, 6.34, 7.378], [8.737, 6.134, 11.555], [9.788, 7.969, 9.743], [9.26, 3.594, 5.894], [5.319, 1.043, 6.47], [2.758, 2.957, 9.352], [2.812, 6.047, 12.144], [4.636, 1.679, 11.625], [9.29, 6.03, 7.576], [9.034, 8.709, 5.867], [0.013, 8.662, 5.218], [8.076, 6.075, 6.495], [2.578, 8.879, 5.557], [1.52, 6.485, 5.468], [8.101, 0.973, 5.97], [7.207, 9.005, 11.988], [2.06, 7.37, 11.533], [0.956, 9.913, 12.382], [2.077, 8.747, 12.395], [3.565, 8.89, 7.986], [4.25, 2.17, 6.074], [5.389, 0.293, 11.367], [4.714, 3.542, 14.987], [6.925, 5.576, 22.868], [5.589, 9.499, 17.362], [4.213, 5.813, 22.968], [4.785, 9.442, 19.276], [2.535, 6.538, 17.694], [5.123, 2.579, 17.487], [2.379, 4.309, 19.552], [4.33, 1.91, 23.008], [8.237, 0.462, 23.01], [8.24, 10.074, 14.161], [7.235, 2.039, 14.659], [9.145, 8.125, 17.035], [4.866, 3.641, 19.709], [6.994, 7.504, 22.182], [1.431, 3.769, 21.399], [5.291, 7.526, 23.401], [0.011, 3.693, 22.987], [5.036, 5.343, 17.419], [6.587, 5.948, 15.323], [1.271, 4.966, 17.663], [4.409, 7.816, 15.802], [6.5, 3.521, 13.827], [8.348, 1.496, 20.553], [2.151, 2.191, 15.144], [9.587, 9.284, 22.803], [7.438, 4.09, 19.687], [8.925, 5.583, 19.198], [9.423, 6.676, 15.534], [1.071, 0.386, 15.746], [8.053, 8.262, 23.575], [8.34, 6.386, 21.037], [9.203, 5.313, 22.562], [5.72, 2.16, 21.575], [9.75, 0.682, 19.048], [2.744, 2.32, 21.926], [4.923, 5.6, 21.153], [0.885, 10.062, 19.553], [2.359, 5.226, 22.405], [3.008, 0.202, 23.167], [8.512, 9.217, 21.093], [6.415, 4.082, 21.42], [3.055, 10.387, 15.771], [3.463, 9.827, 20.846], [10.144, 4.094, 18.555], [10.286, 6.973, 23.048], [4.202, 9.14, 22.637], [6.671, 2.332, 18.772], [9.665, 2.908, 16.642], [4.66, 3.86, 23.482], [5.521, 0.221, 23.128], [8.048, 3.5, 22.466], [0.558, 9.07, 16.708], [2.444, 7.22, 20.025], [1.579, 8.392, 18.42], [5.166, 7.455, 18.948], [9.414, 2.005, 22.344], [7.81, 6.81, 18.024], [0.235, 0.556, 22.955], [8.299, 1.868, 17.874], [5.979, 7.166, 16.96], [6.857, 0.32, 21.502], [3.939, 5.886, 19.11], [10.42, 6.823, 18.327], [2.906, 7.554, 22.863], [1.716, 0.424, 21.434], [8.286, 0.98, 12.114], [1.323, 7.031, 21.656], [5.828, 8.974, 21.234], [0.384, 2.005, 20.796], [0.052, 5.34, 20.922], [0.865, 9.0, 21.771], [6.035, 0.577, 19.527], [8.234, 5.477, 15.379], [3.195, 9.339, 18.129], [0.392, 1.466, 17.527], [8.197, 4.367, 16.728], [9.752, 1.485, 15.24], [4.506, 9.507, 15.952], [4.566, 3.97, 16.61], [2.998, 3.791, 17.224], [3.015, 1.55, 19.231], [5.61, 9.962, 14.75], [0.374, 4.374, 12.208], [8.317, 4.498, 14.014], [3.318, 2.669, 14.104], [8.893, 9.666, 18.241], [7.048, 9.421, 14.928], [0.943, 10.51, 13.862], [0.496, 4.257, 16.06], [0.604, 6.812, 11.495], [9.729, 7.186, 10.991], [5.604, 2.861, 12.214], [8.442, 1.114, 14.552], [3.661, 2.913, 18.668]]}, "run_times": ["melt and quench of 2 cells with the learned potential PET-MAD, 64 runs (166 atoms): 1,975 to 5,824 s each on 4 vCPUs (AMD EPYC, Intel Xeon).", "r²SCAN relaxation, 127 runs (166 atoms): 112 to 1,187 s each on 16 vCPUs (AMD EPYC, Intel Xeon).", "HSE06 single point, 4 runs (166 atoms): 580 to 856 s each on 16 vCPUs (AMD EPYC, Intel Xeon)."]}